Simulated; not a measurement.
{"material": "amorphous Ta₅₈Ti₂₄Si₁₈ oxide", "family": "optical oxide films and glasses", "design": {"base": "Ta", "second": "Si", "second_percent": 18, "third": "Ti", "third_percent": 24, "fourth": null, "fourth_percent": 0}, "nominal_atomic_percent": {"O": 69.6, "Si": 5.47, "Ta": 17.63, "Ti": 7.29}, "method": "One cell of this glass, which learned potentials quenched from the melt and DFT then relaxed. One cell's values scatter about the glass's. Springs kept the hot anions from pairing. So fast a quench leaves more disorder than a real glass has, and the composition may really crystallise or unmix. VASP then calculated the cells in r²SCAN+rVV10 at one k-point, without spin. A cell counts as relaxed if no force is over 0.15 eV/Å. A learned potential proposes how the ions follow a strain or a field, and directions in which it slides are pinned. That can leave one cell's modulus a fifth too high. The moduli are Voigt's averages, an upper bound. Neighbours are counted within 1.32 times the cation's usual distance to its three nearest anions, and their means are over the cations. The mean bond length averages each kind of bond's median. The formation energy is from the elements' crystals and molecules, whose runs had their own cutoff and k-meshes, with no correction. The electrons' responses are plain r²SCAN's. The spectrum is of independent electrons on a finer mesh, with the empty bands raised by HSE06's shift. Tauc's line is fitted where α is 30,000 to 200,000 per cm, and no gap is given where it ends well below the cells' lowest transitions. The index is at 633 nm, from ε∞ in a finite field, with that spectrum's dispersion.", "check_against_measurements": {"summary": "Against measurements on dense films and bulk glasses of oxides and oxynitrides, this method's mean error, and its root-mean-square error in a change, were: density 1% low and 5% (45 cases); Young's modulus 18% low and 21% (29 cases); index 1% high and 3% (34 cases); dielectric constant κ 3% low and 37% (76 cases); Tauc gap 13% low and 23% (31 cases, and 1 with no value). Over amorphous materials of all sorts, they were 1% high and 2% for 50 bond lengths, and 1% high and 13% for 53 coordination numbers. No formation energy or thermal conductivity was compared.", "properties": {"density": {"bar": "met", "least_change_taken_as_resolved": "12%"}, "Young's modulus": {"bar": "missed, with an error in a change of 21% (23% among films), against a bar of 11% and 64% for predicting no change", "least_change_taken_as_resolved": "26%"}, "refractive index": {"bar": "missed, with an error in a change of 4.1% among films, against a bar of 3.5% and 19% for predicting no change", "least_change_taken_as_resolved": "7%"}, "dielectric constant κ": {"bar": "missed, with an error in a change of 37% (45% among films), against a bar of 15% and 90% for predicting no change", "least_change_taken_as_resolved": "57%"}, "Tauc gap": {"bar": "missed, with an error in a change of 23%, against a bar of 9% and 39% for predicting no change", "least_change_taken_as_resolved": "26%"}, "mean bond length": {"bar": "missed, with an error in a change of 2.7% among films, against a bar of 2% and 22% for predicting no change", "least_change_taken_as_resolved": "4%"}, "mean coordination number": {"bar": "missed, with an error in a change of 13% (15% among films), against a bar of 10% and 69% for predicting no change", "least_change_taken_as_resolved": "17%"}}}, "atoms_in_the_cell": {"O": 71, "Si": 5, "Ta": 18, "Ti": 8}, "density_g_per_cm3": 5.722, "youngs_modulus_gpa": 75.607, "mean_coordination": 5.226, "mean_bond_length_angstrom": 1.892, "formation_energy_ev_per_atom": -3.067, "bulk_modulus_gpa": 52.339, "shear_modulus_gpa": 30.021, "failures": [], "structure_from_the_learned_potential": {"cubic_cell_side_angstrom": 11.318, "positions_angstrom": {"O": [[7.078, 6.52, 2.129], [4.472, 0.154, 2.146], [4.262, 10.332, 9.501], [1.387, 9.899, 2.522], [10.297, 2.538, 7.058], [10.112, 3.298, 4.62], [2.703, 0.372, 4.147], [2.644, 10.764, 0.28], [6.808, 0.992, 9.093], [3.828, 3.599, 2.462], [11.167, 0.859, 4.912], [9.77, 5.826, 1.853], [1.707, 2.818, 4.221], [8.427, 1.166, 5.532], [3.856, 0.187, 6.714], [9.092, 6.624, 10.517], [5.324, 8.486, 11.177], [9.374, 8.276, 1.922], [2.546, 8.012, 10.026], [6.782, 1.474, 1.93], [0.792, 7.436, 1.59], [4.75, 2.181, 0.386], [0.295, 3.606, 1.936], [6.961, 9.167, 1.977], [10.586, 9.804, 8.716], [2.071, 7.753, 3.914], [5.937, 11.125, 0.073], [8.021, 9.896, 9.844], [10.65, 8.775, 11.005], [4.755, 8.341, 5.602], [9.867, 9.789, 6.109], [9.472, 7.221, 7.799], [0.432, 5.328, 3.582], [6.474, 4.019, 1.382], [7.11, 7.124, 6.681], [3.525, 8.659, 7.765], [8.942, 10.512, 3.337], [11.305, 0.205, 11.092], [2.005, 0.268, 9.168], [2.632, 6.671, 6.263], [1.817, 1.898, 6.696], [8.964, 10.625, 0.788], [1.217, 2.741, 10.251], [4.765, 4.447, 10.167], [0.827, 7.497, 8.053], [9.042, 5.594, 4.313], [2.318, 5.321, 9.002], [2.55, 4.632, 0.694], [6.956, 5.49, 9.096], [4.741, 6.567, 8.38], [5.27, 4.144, 7.558], [2.759, 5.389, 4.039], [8.855, 4.995, 6.815], [8.345, 7.94, 4.494], [0.751, 4.581, 6.132], [4.361, 2.703, 5.222], [7.709, 2.785, 7.624], [1.304, 9.937, 6.983], [8.849, 3.171, 2.206], [1.877, 1.536, 1.456], [4.783, 7.72, 3.249], [9.385, 4.013, 9.343], [10.891, 7.255, 5.632], [3.212, 8.457, 1.463], [5.098, 5.693, 5.158], [7.064, 3.625, 5.07], [0.129, 5.717, 10.855], [6.172, 9.534, 7.943], [9.523, 0.875, 9.399], [7.869, 2.552, 11.11], [4.828, 6.049, 1.045]], "Si": [[1.851, 8.34, 2.409], [7.545, 2.802, 1.375], [5.471, 0.933, 1.127], [8.487, 9.695, 1.996], [5.371, 5.108, 8.842]], "Ta": [[8.395, 2.28, 9.331], [1.515, 4.554, 10.48], [4.684, 4.145, 0.809], [10.525, 7.12, 0.542], [8.917, 6.782, 5.905], [2.012, 4.042, 2.862], [2.87, 10.493, 7.894], [5.662, 7.663, 1.642], [9.615, 11.2, 4.949], [3.56, 9.168, 10.968], [8.61, 3.125, 6.006], [2.582, 0.076, 2.296], [9.845, 10.431, 10.393], [1.09, 6.155, 5.172], [6.336, 10.639, 9.6], [5.521, 7.98, 7.209], [0.338, 2.672, 5.825], [8.788, 5.75, 8.915]], "Ti": [[2.494, 7.066, 8.229], [1.527, 0.947, 10.829], [3.141, 1.448, 5.518], [10.208, 4.22, 2.865], [11.107, 8.917, 7.324], [5.426, 4.045, 5.748], [3.901, 6.96, 4.631], [8.569, 6.857, 3.014]]}}, "structure_relaxed_by_dft": {"cubic_cell_side_angstrom": 11.258, "positions_angstrom": {"O": [[7.105, 6.448, 1.878], [4.578, 0.155, 2.184], [4.25, 10.301, 9.337], [1.466, 9.841, 2.47], [10.037, 2.486, 7.145], [9.983, 3.262, 4.633], [2.724, 0.352, 4.171], [2.751, 10.767, 0.303], [7.001, 0.906, 8.926], [3.863, 3.579, 2.549], [10.969, 0.809, 5.002], [9.802, 5.803, 1.822], [1.617, 2.739, 4.323], [8.219, 1.232, 5.469], [3.795, 0.235, 6.702], [9.101, 6.666, 10.441], [5.382, 8.38, 11.011], [9.369, 8.244, 1.869], [2.569, 8.029, 10.032], [6.883, 1.409, 1.692], [0.941, 7.389, 1.504], [4.694, 2.124, 0.372], [0.303, 3.526, 1.983], [6.908, 9.08, 1.973], [10.563, 9.77, 8.67], [2.148, 7.694, 3.845], [5.823, 10.99, 11.205], [8.058, 9.781, 9.76], [10.708, 8.783, 10.953], [4.63, 8.487, 5.488], [9.627, 9.689, 6.132], [9.428, 7.25, 7.709], [0.491, 5.27, 3.564], [6.472, 3.953, 1.277], [7.101, 7.138, 6.588], [3.469, 8.596, 7.699], [8.86, 10.448, 3.325], [0.024, 0.216, 11.194], [1.899, 0.135, 9.16], [2.505, 6.687, 6.31], [1.658, 1.808, 6.767], [8.878, 10.582, 0.765], [1.214, 2.683, 10.191], [4.662, 4.385, 10.141], [0.754, 7.471, 8.135], [8.982, 5.551, 4.219], [2.312, 5.29, 8.978], [2.525, 4.539, 0.772], [6.914, 5.441, 9.085], [4.696, 6.541, 8.397], [5.176, 4.066, 7.607], [2.774, 5.266, 4.206], [8.775, 5.022, 6.721], [8.276, 7.898, 4.354], [0.623, 4.498, 6.205], [4.174, 2.799, 5.291], [7.562, 2.884, 7.561], [1.246, 9.838, 6.849], [8.839, 3.171, 2.105], [1.961, 1.569, 1.529], [4.905, 7.314, 3.27], [9.475, 4.11, 9.2], [10.845, 7.223, 5.581], [3.431, 8.478, 1.509], [4.947, 5.955, 5.694], [6.827, 3.782, 5.054], [0.15, 5.646, 10.82], [6.133, 9.354, 7.862], [9.635, 0.87, 9.348], [7.964, 2.626, 10.858], [4.777, 5.985, 0.962]], "Si": [[1.977, 8.304, 2.341], [7.593, 2.783, 1.184], [5.488, 0.874, 1.041], [8.427, 9.637, 1.973], [5.318, 5.083, 8.861]], "Ta": [[8.565, 2.332, 9.094], [1.535, 4.491, 10.452], [4.648, 4.065, 0.834], [10.552, 7.119, 0.519], [8.864, 6.795, 5.808], [2.011, 3.942, 2.934], [2.783, 10.418, 7.806], [5.614, 7.571, 1.558], [9.392, 11.122, 4.985], [3.679, 9.209, 10.844], [8.385, 3.195, 5.893], [2.677, 0.078, 2.313], [9.846, 10.417, 10.356], [1.068, 6.028, 5.237], [6.399, 10.535, 9.42], [5.406, 7.847, 7.05], [0.178, 2.582, 5.907], [8.739, 5.801, 8.843]], "Ti": [[2.433, 7.058, 8.275], [1.549, 0.922, 10.813], [3.009, 1.485, 5.538], [10.152, 4.201, 2.856], [10.983, 8.838, 7.284], [5.2, 4.17, 5.823], [3.819, 7.038, 4.634], [8.512, 6.803, 2.893]]}}, "run_times": ["melt and quench on the learned potential PET-MAD-S 1.6 (with VASP's single points, to correct its pressure), 6 runs (102 atoms): 8,536 to 13,306 s each on 4 vCPUs (AMD EPYC).", "r²SCAN+rVV10 relaxation in VASP, 6 runs (102 atoms): 711 to 3,764 s each on 16 vCPUs (AMD EPYC, Intel Xeon).", "r²SCAN response to a field in VASP, 4 runs (102 atoms): 1,377 to 5,013 s each on 16 vCPUs (AMD EPYC, Intel Xeon).", "r²SCAN response to a field in VASP (again, by damped steps, as the Born charges had missed their sum rule), 2 runs (102 atoms): 2,570 to 6,568 s each on 16 vCPUs (AMD EPYC, Intel Xeon).", "r²SCAN+rVV10 force constants in VASP, 4 runs (102 atoms): 1,133 to 1,552 s each on 16 vCPUs (AMD EPYC).", "r²SCAN+rVV10 elastic constants in VASP, 5 runs (102 atoms): 1,120 to 2,089 s each on 16 vCPUs (AMD EPYC, Intel Xeon).", "HSE06 levels in VASP, 4 runs (102 atoms): 222 to 455 s each on 16 vCPUs (AMD EPYC, Intel Xeon).", "r²SCAN optical spectrum in VASP, 4 runs (102 atoms): 558 to 1,850 s each on 16 vCPUs (AMD EPYC, Intel Xeon).", "r²SCAN+rVV10 elastic constants in VASP, with no result: 1,523 s on 16 vCPUs (AMD EPYC)."]}